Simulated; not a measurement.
{"formula": "Pb3Zr2TiO9", "space_group": "Cm", "property": "surface energy and band edges", "of": {"face": "(1 1 1)", "terminations": ["O, with PbTi at 0.25 Å beneath it as cut", "2 O, with Pb at 0.46 Å beneath it as cut"]}, "method": {"name": "r²SCAN on a slab", "program": "dft"}, "notes": ["The slab's two sides differ, so its energy and stress are their means, and any pair of numbers is in the order of the terminations.", "The slab is bare and stoichiometric. A learned potential (PET-OMat) chose its cut.", "The values leave out spin–orbit coupling.", "The remaining notes are on the crystal's structure and ground state.", "In a wide-gap oxide of Ti, V, Nb, Ta, Mo or W, the gap in r²SCAN is typically 0 to 15% below the measured edge of absorption, by our tests.", "With spin–orbit coupling a gap in r²SCAN is usually too narrow, so it needn't be nearer the real one than the gap without."], "caution": "Some of these results are doubtful; see the notes after them.", "values": {"mean_surface_energy_J_per_m2": null, "ionisation_energy_eV": null, "electron_affinity_eV": null}, "structure": {"cell": {"a": 5.96, "b": 5.84, "c": 12.179, "beta": 90.65}, "sites": [["Pb", "2a", 0, 0, 0], ["Pb", "2a", 0.0036, 0, 0.3425], ["Pb", "2a", 0.0024, 0, 0.6864], ["Zr", "2a", 0.4472, 0, 0.1843], ["Zr", "2a", 0.4486, 0, 0.5276], ["Ti", "2a", 0.4715, 0, 0.8564], ["O", "2a", 0.3997, 0, 0.0159], ["O", "2a", 0.403, 0, 0.7053], ["O", "2a", 0.4046, 0, 0.3602], ["O", "4b", 0.1586, 0.2517, 0.8633], ["O", "4b", 0.1656, 0.2363, 0.1965], ["O", "4b", 0.1679, 0.2369, 0.5393]], "relaxed_in": "r²SCAN", "starting_structure": "a calculated one from the Materials Project", "slab": {"atoms": 75, "thickness_A": 19.7, "surface_cell": {"a": 4.17, "b": 12.91, "gamma": 89.2}}}, "ground_state": {"method": "r²SCAN", "program": "dft", "energy_above_hull_meV_per_atom": 32, "magnetic_order": "none"}, "notes_on_the_results": {"notes": ["As cut, the slab has an electric field inside, from a polar cut or from charge that passes between its sides, and it wasn't relaxed. Another termination of this face needn't have one. Such a field tilts a slab's levels, and makes its energy depend on its thickness. So its figures are unreliable, and none is given as a value.", "The cut breaks 5.6 Pb–O (2.39 to 2.46 Å), 3.7 Ti–O (1.88 to 2.38 Å) and 3.7 Zr–O (2.02 to 2.18 Å) bonds per nm², besides 11.1 Pb–O (2.76 to 3.08 Å) contacts, for the two new faces together."], "on_the_method": {"known_error": "None applies, since it gives no value."}}, "run_times": {"this_property": ["The learned potential PET-OMat, first guess at the structure, which DFT may not use (15 atoms): 15 s on 4 vCPUs (AMD EPYC).", "The learned potential PET-OMat, screening and relaxations of candidate slabs, 5 runs (at most 128 atoms): from 2.5 min (1 face) to 10 min (12 faces) on 16 vCPUs, summing to 23 min.", "r²SCAN single point, 27 runs: from 12 s (30 atoms, 36 k-points) to 18 min (150 atoms, 35 k-points, cell with vacuum) on 16 vCPUs, summing to 75 min.", "r²SCAN single point, 5 runs: from 20 s (15 atoms, 70 k-points) to 31 s (30 atoms, 32 k-points) on 4 vCPUs (AMD EPYC), summing to 1.9 min.", "r²SCAN relaxation in a fixed cell (45 atoms, 8 k-points, cell with vacuum, 8 steps): 48 s on 16 vCPUs (AMD EPYC).", "r²SCAN single point with band energies (15 atoms, 36 k-points, bands at 1 k-point): 11 s on 4 vCPUs (AMD EPYC).", "HSE06 single point with band energies (15 atoms, 36 k-points, bands at 3 k-points): 28 s on 16 vCPUs (AMD EPYC).", "Together these used 27 vCPU-hours.", "These runs were for 10 cuts of its faces together."]}}